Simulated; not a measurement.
{"formula": "In2GeTe", "space_group": "I-42d", "property": "band gap", "method": {"name": "HSE06, without phonons or spin–orbit coupling, but for the values that name the coupling", "program": "dft"}, "notes": ["The change that spin–orbit coupling makes to the gap is from HSE06 made self-consistent with it.", "In our tests on 16 gaps under 4 eV, HSE06 with the coupling was 0.2 eV narrower than measured on average, and it can be 1 eV narrower in an ionic crystal.", "The remaining notes are on the crystal's structure and ground state.", "The ground state's two gaps alone don't show whether spin–orbit coupling has inverted the bands."], "caution": "Some of these results are doubtful; see the notes after them.", "values": {"band_gap_eV": 0.49, "gap_type": "direct", "valence_top_at": "Γ", "conduction_bottom_at": "Γ", "least_direct_gap_eV": 0.49, "band_gap_with_spin_orbit_eV": 0.31, "least_direct_gap_with_spin_orbit_eV": 0.31}, "structure": {"cell": {"a": 6.358, "c": 12.748}, "sites": [["In", "8d", 0.206, 0.25, 0.125], ["Ge", "4a", 0, 0, 0], ["Te", "4b", 0, 0, 0.5]], "relaxed_in": "r²SCAN+rVV10", "starting_structure": "a calculated one from the Alexandria database"}, "ground_state": {"method": "r²SCAN+rVV10", "program": "dft", "energy_above_hull_meV_per_atom": 6, "band_gap_eV": 0.24, "band_gap_with_spin_orbit_eV": 0.08, "magnetic_order": "none"}, "notes_on_the_results": {"notes": ["In so narrow a gap the coupling may have inverted the bands, which this calculation doesn't check."], "on_the_method": {"known_error": "In our tests on 27 semiconductors to which it gave under 1 eV, HSE06 missed the measured gap by 0.2 eV on average."}}, "run_times": {"this_property": ["HSE06 single point with band energies, 4 runs (8 atoms): from 32 s (32 k-points, bands at 1 k-point) to 1.7 min (75 k-points, bands at 3 k-points) on 16 vCPUs, summing to 4.0 min.", "HSE06+SOC single point (8 atoms, 75 k-points): 8.2 min on 16 vCPUs (AMD EPYC).", "HSE06+SOC single point with band energies, 2 runs (8 atoms, 75 k-points, bands at 3 k-points): 2.8 to 4.6 min each on 32 vCPUs (AMD EPYC).", "Together these used 7.2 vCPU-hours."]}}